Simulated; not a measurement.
{"material": "Pnma TiSi(110) on P6₃/mcm Ti₅Si₃(10-10)", "family": "joints between two conductors", "design": {"substrate": "Ti5Si3", "film": "TiSi", "fit": 1}, "method": "One abrupt interface between two stoichiometric slabs in vacuum, at 0 K, with the film strained to the substrate. Indices are on the axes of each space group's standard setting. Each crystal was relaxed beforehand in r²SCAN+rVV10 in VASP. The learned potential PET-MAD ranked its faces and endings, and with D3 chose the arrangement, and but for magnetic metals and some other magnets set the film's thinning and inner displacements and each slab's far face, which DFT holds as they are. r²SCAN+rVV10 in our DFT code (PAW, 480 eV, dipole correction) relaxed up to 6 Å on each side of the interface, and the same atoms of each slab alone, for up to three pairs of endings. The values are those of the pair with the highest work of separation less the cost of its two cuts, which is the potential's less what the bare slabs gain in DFT.", "check_against_measurements": {"summary": "The works were compared with published values for 30 pairs. The 6 pairs of solid elements, whose values rest on estimated surface energies, were 0.27 J/m² off (root mean square), but the 24 of a metal on a carbide, nitride or boride, mostly measured as liquid drops and then raised by 28% (the median by which the solid metals' calculated surface energies exceed their liquids' measured surface tensions), were 1.3 J/m² too high on average, and their differences hardly beat predicting none (1.15 against 1.26 J/m²). The work functions of 41 faces, nearly all of elements, were 0.31 eV off, and 0.11 eV too low on average. Works between other compounds, and the distance, are unchecked. About a fifth of the library was added after this comparison: most of its magnets, ordered alloys and semimetals, every crystal of over 24 atoms, and those with Pr, Nd or a noble gas.", "properties": {"work of separation": {"bar": "missed, with an error in a change of 1.18 J/m², against a bar of 0.45 and 1.44 for predicting no change", "least_change_taken_as_resolved": "1.45 J/m²"}, "contact potential": {"bar": "missed, with an error in a change of 0.41 eV, against a bar of 0.30 and 0.82 for predicting no change", "least_change_taken_as_resolved": "0.45 eV"}}}, "warnings": ["Nothing tests how far the two crystals would react in time, or whether this interface could be grown. Other faces, endings or oxygen contents can give very different values."], "substrate": {"formula": "Ti5Si3", "space_group": "P6_3/mcm", "lattice_lengths_A": [7.44, 7.44, 5.104], "face": "(10-10)", "cells_in_the_ending": 1, "outer_planes_before_relaxing": "Ti₂, Ti₂ at 0.5 Å, Si₂ at 0.9 Å, Si₂ at 2.3 Å", "on_the_relaxed_bare_face": "each element's outermost atom lies at a depth of 0.0 Å for Ti and 0.6 Å for Si", "bare_work_function_eV": 3.68}, "film": {"formula": "TiSi", "space_group": "Pnma", "lattice_lengths_A": [6.5, 3.627, 4.988], "face": "(110)", "cells_in_the_ending": 1, "outer_planes_before_relaxing": "Si, Ti at 0.4 Å, Ti at 0.9 Å, Si₂ at 1.4 Å (the cut goes through a plane of Si₂, and leaves it partly filled, with Si)", "on_the_relaxed_bare_face": "each element's outermost atom lies at a depth of 0.0 Å for Si and 0.6 Å for Ti", "note": "The lattice lengths are the unstrained crystal's, and the bare levels the strained film's.", "bare_work_function_eV": 4.38}, "fit": "1 cell of TiSi(110) on 1 of Ti₅Si₃(10-10), with [001] along [0001], in 38.0 Å² and 64 atoms; the film is strained by +2.3% and +0.0% in the plane and −0.4% along its normal", "values": {"work_of_separation_J_per_m2": 4.27, "shortest_distance_across_A": 2.44, "contact_potential_eV": 0.7}, "standard_errors": {}, "definitions": {"work_of_separation_J_per_m2": "The energy to part the interface into two relaxed slabs, with the film still strained.", "shortest_distance_across_A": "The shortest distance between an atom of the substrate and one of the film.", "contact_potential_eV": "The film's work function less the substrate's, on the bare faces that join."}, "search": ["the learned potential PET-MAD, with D3's dispersion, relaxed 48 placings of 6 pairs of endings, and has a work of separation of 4.63 J/m² for this one", "Ti₅Si₃ ends, before relaxing and in one cell of its face, in Ti₂, Ti₂ at 0.5 Å, Si₂ at 0.9 Å, Si₂ at 2.3 Å", "TiSi ends, before relaxing and in one cell of its face, in Si, Ti at 0.4 Å, Ti at 0.9 Å, Si₂ at 1.4 Å (the cut goes through a plane of Si₂, and leaves it partly filled, with Si)"], "other_endings": ["in the same DFT with TiSi ending in Ti, Si₂ at 0.6 Å, Ti at 1.1 Å, Ti at 1.6 Å, which ranks 0.25 J/m² behind: contact potential +0.45 eV and work of separation 3.95 J/m², with a bare work function of 4.13 eV for TiSi and Ti–Si nearest across (its joined cell's furthest atom, of Ti, moved 1.77 Å; less sure, for a rearranged joined cell)", "in the same DFT with Ti₅Si₃ ending in Ti₂Si₂, Ti₂ at 1.6 Å, Ti₂ at 2.1 Å, Si₂ at 2.5 Å, which ranks 0.55 J/m² behind: contact potential +0.40 eV and work of separation 3.72 J/m², with a bare work function of 3.98 eV for Ti₅Si₃ and Ti–Si nearest across (its joined cell's furthest atom, of Ti, moved 0.61 Å)"], "bonding": "shortest distance across 2.44 Å (Si–Ti, the film's atom first); contacts within 1.17 times their covalent radii and 0.7 Å of both atoms' shortest: Si–Ti 21.1 per nm² at 2.44–2.98 Å, Ti–Si 5.3 per nm² at 2.53–2.70 Å, Ti–Ti 15.8 per nm² at 2.82–3.12 Å", "structure": {"cell_A": [[5.104, 0.0, 0.0], [0.0, 7.44, 0.0], [0.0, 0.0, 38.4]], "symbols": "Ti Ti Si Si Ti Ti Ti Ti Si Si Si Si Ti Ti Ti Ti Ti Ti Si Si Ti Ti Ti Ti Si Si Si Si Ti Ti Ti Ti Si Ti Ti Si Si Ti Ti Si Si Ti Ti Si Si Ti Ti Si Si Ti Ti Si Si Ti Ti Si Si Ti Ti Si Si Ti Ti Si", "substrate_atoms": 32, "positions_from_the_learned_potential_A": [[3.82, 1.92, 7.09], [1.28, 5.53, 7.09], [3.84, 4.53, 6.99], [1.26, 2.92, 6.99], [3.83, 6.5, 8.57], [1.27, 0.94, 8.57], [5.1, 3.72, 9.14], [2.55, 3.72, 9.13], [1.28, 5.99, 9.52], [3.83, 1.45, 9.52], [3.83, 5.18, 10.9], [1.28, 2.25, 10.9], [5.1, 0.0, 11.29], [2.55, 0.0, 11.29], [1.28, 4.65, 11.8], [3.83, 2.79, 11.8], [3.83, 5.59, 13.4], [1.27, 1.86, 13.4], [3.82, 0.8, 13.41], [1.28, 6.64, 13.41], [3.82, 2.83, 14.96], [1.26, 4.64, 14.99], [0.0, 7.44, 15.54], [2.55, 7.44, 15.57], [1.26, 2.24, 15.9], [3.84, 5.22, 15.9], [3.85, 1.48, 17.25], [1.24, 5.97, 17.33], [5.07, 3.74, 17.62], [2.55, 3.75, 17.54], [1.34, 0.87, 18.23], [3.82, 6.57, 18.27], [4.14, 6.59, 31.41], [1.61, 7.15, 30.82], [2.87, 4.46, 30.31], [0.35, 5.03, 30.25], [2.89, 1.93, 29.96], [0.3, 2.66, 29.32], [4.16, 7.28, 28.9], [1.52, 0.59, 28.5], [4.12, 4.82, 28.19], [1.62, 5.55, 27.83], [2.91, 2.69, 27.37], [0.46, 3.43, 26.92], [2.99, 0.24, 26.65], [0.34, 0.98, 26.24], [4.16, 5.57, 25.78], [1.52, 6.31, 25.37], [4.07, 3.11, 25.09], [1.61, 3.84, 24.68], [2.89, 0.98, 24.24], [0.43, 1.7, 23.88], [3.02, 5.96, 23.52], [0.4, 6.69, 23.06], [4.23, 3.88, 22.59], [1.66, 4.58, 22.15], [4.1, 1.39, 22.05], [1.65, 2.04, 21.77], [2.9, 6.79, 21.13], [0.31, 0.13, 20.52], [3.37, 4.56, 19.92], [0.75, 5.26, 19.88], [3.96, 2.1, 19.69], [1.43, 2.92, 19.55]], "relaxed_positions_A": [[3.82, 1.92, 7.09], [1.28, 5.53, 7.09], [3.84, 4.53, 6.99], [1.26, 2.92, 6.99], [3.83, 6.5, 8.57], [1.27, 0.94, 8.57], [5.1, 3.72, 9.14], [2.55, 3.72, 9.13], [1.28, 5.99, 9.52], [3.83, 1.45, 9.52], [3.83, 5.18, 10.9], [1.28, 2.25, 10.9], [5.1, 0.0, 11.29], [2.55, 0.0, 11.29], [1.28, 4.65, 11.8], [3.83, 2.79, 11.8], [3.83, 5.59, 13.41], [1.27, 1.85, 13.42], [3.81, 0.8, 13.43], [1.28, 6.64, 13.42], [3.82, 2.81, 15.0], [1.28, 4.64, 15.01], [0.0, 7.43, 15.56], [2.54, 7.43, 15.59], [1.25, 2.24, 15.94], [3.85, 5.2, 15.93], [3.86, 1.47, 17.29], [1.23, 5.96, 17.35], [5.06, 3.72, 17.69], [2.55, 3.75, 17.58], [1.35, 0.86, 18.27], [3.8, 6.55, 18.31], [4.16, 6.65, 31.5], [1.63, 7.21, 30.9], [2.88, 4.52, 30.39], [0.37, 5.09, 30.33], [2.91, 1.99, 30.05], [0.32, 2.72, 29.4], [4.18, 7.34, 28.98], [1.54, 0.65, 28.58], [4.14, 4.88, 28.27], [1.64, 5.61, 27.91], [2.92, 2.75, 27.46], [0.47, 3.49, 27.0], [3.01, 0.3, 26.73], [0.36, 1.04, 26.32], [4.18, 5.63, 25.86], [1.54, 6.37, 25.46], [4.09, 3.17, 25.17], [1.62, 3.9, 24.77], [2.91, 1.03, 24.31], [0.43, 1.75, 23.94], [3.03, 6.0, 23.59], [0.41, 6.72, 23.13], [4.23, 3.9, 22.65], [1.67, 4.61, 22.22], [4.12, 1.4, 22.1], [1.66, 2.07, 21.83], [2.9, 6.81, 21.18], [0.32, 0.13, 20.57], [3.37, 4.56, 19.99], [0.76, 5.25, 19.91], [3.99, 2.1, 19.73], [1.46, 2.91, 19.59]], "largest_force_eV_per_A": 0.019}, "run_times": ["structure search with the learned potential PET-MAD and D3 (64 atoms): 273 s on 16 vCPUs (AMD EPYC).", "r²SCAN+rVV10 relaxation of a slab in our DFT code, 7 runs (32 to 64 atoms): 35 to 212 s each on 16 vCPUs (AMD EPYC, Intel Xeon).", "r²SCAN+rVV10 single point of a slab in our DFT code, 7 runs (32 to 64 atoms): 29 to 96 s each on 16 vCPUs (AMD EPYC, Intel Xeon)."]}